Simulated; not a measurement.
{"formula": "LiLaPu2N4", "space_group": "Cmcm", "property": "Bader charges", "method": {"name": "r²SCAN, with Bader's analysis of the density", "program": "our DFT code", "known_error": "In our tests on over 100 crystals, our DFT code's and VASP's mean charges of an element differed by 0.01 e in the median, and by about 0.3 e at most, in perchlorates, where our DFT code's match a calculation with all the electrons."}, "notes": ["Sites are numbered by element in the order of the structure's list, and are given only where an element's atoms differ by 0.05 e or more.", "A Bader charge is not an oxidation state: in a salt it's usually smaller, and in an alloy it also counts how the atoms share the space.", "Our own script averages the atoms' charges, and gives any maximum of the density on a bond between two like atoms of a non-metal or metalloid to those atoms.", "Electrons between the atoms, as in an electride, count as an atom's unless the density has a maximum there.", "The values leave out spin–orbit coupling.", "The remaining notes are on the crystal's structure and ground state.", "A partly filled 5f shell has several states in r²SCAN, and a calculation can end in one that is up to 0.1 eV per atom above the lowest, with another gap and another ranking of the magnetic orders. In our tests, r²SCAN's volumes for metals with moments on plutonium ran from 6% too small to 10% too large.", "The ground state's moments on plutonium are the spins alone, without the orbital moments that spin–orbit coupling brings. The real moments on plutonium, and their order, may be quite different, and in many such metals they vanish.", "DFT can miss strong correlation in the 5f bands of plutonium, so the real states at the Fermi level may be quite different.", "r²SCAN can give a metal moments that are too large, or that the real one lacks, and can choose the wrong order."], "caution": "The crystal's structure or ground state is in some doubt; see the notes after the results.", "structure": {"cell": {"a": 3.523, "b": 11.356, "c": 11.372}, "sites": [["Li", "4c", 0, 0.1657, 0.25], ["La", "4c", 0, 0.8964, 0.25], ["Pu", "8f", 0, 0.3685, 0.5577], ["N", "4a", 0, 0, 0], ["N", "4c", 0, 0.5612, 0.25], ["N", "8f", 0, 0.266, 0.1106]], "relaxed_in": "r²SCAN", "starting_structure": "a calculated one from the Alexandria database"}, "values": {"mean_charges_e": {"Li": 0.84, "La": 1.87, "Pu": 1.97, "N": -1.66}, "charges_of_unlike_sites_e": {"N1": -1.61, "N2": -1.72, "N3": -1.66}, "mean_basin_volumes_Å3": {"Li": 2.7, "La": 19.7, "Pu": 16.7, "N": 14.5}}, "ground_state": {"method": "r²SCAN", "program": "our DFT code", "energy_above_hull_meV_per_atom": 0, "magnetic_order": "antiferromagnetic"}, "notes_on_the_results": {"notes": ["The remaining notes are on the crystal's structure and ground state.", "The ground state's bands, in r²SCAN, touch or overlap only slightly, and that functional can close a real gap."]}, "run_times": {"this_property": ["Our DFT code, r²SCAN single point with Bader charges (16 atoms, 450 k-points, spin-polarised): 3.6 min on 16 vCPUs (Intel Xeon)."]}}